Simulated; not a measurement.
{"material": "amorphous Ta₅₅Si₄₅ oxide", "nominal_atomic_percent": {"O": 69.47, "Si": 13.74, "Ta": 16.79}, "how_its_cells_were_made": "The learned potential PET-MAD-S 1.6 cooled 6 melts of about 99 atoms (starting temperature 4400 to 4500 K) at 97 to 99 K/ps, with its pressure corrected to DFT's, to 45% of their starting temperature, and then to 300 K in a few ps. VASP, in r²SCAN+rVV10 without spin, then relaxed each glass's atoms and volume at 0 K. Springs kept the hot anions from pairing. So fast a quench leaves more disorder than a real glass has, and the composition may really crystallise or unmix.", "cell": "Number 5 of 6. One cell's values scatter about the glass's.", "atoms_in_the_cell": {"O": 71, "Si": 13, "Ta": 18}, "structure": {"method": "A learned potential's quench, last relaxed in r²SCAN+rVV10 by our DFT code.", "cubic_cell_side_angstrom": 11.147, "positions_angstrom": {"O": [[8.74, 3.33, 1.23], [4.04, 4.02, 6.8], [9.63, 6.82, 7.64], [1.51, 4.04, 7.11], [9.07, 0.37, 9.84], [8.29, 0.6, 1.55], [10.68, 5.2, 5.36], [1.88, 3.19, 11.15], [3.7, 3.0, 8.98], [5.8, 7.26, 0.08], [6.4, 7.4, 8.46], [0.31, 6.46, 9.39], [2.44, 9.36, 6.09], [3.54, 10.92, 4.13], [8.25, 4.61, 6.28], [6.06, 4.58, 4.96], [0.43, 7.87, 5.67], [4.61, 6.65, 6.03], [2.54, 5.39, 9.88], [5.66, 9.89, 2.19], [5.65, 0.48, 5.65], [8.37, 4.43, 3.73], [4.12, 4.59, 0.57], [7.91, 4.75, 8.96], [6.89, 9.98, 10.22], [7.34, 7.14, 5.95], [2.83, 8.2, 3.8], [8.5, 7.0, 10.24], [5.21, 5.21, 9.07], [10.74, 2.54, 5.96], [0.52, 7.11, 3.13], [5.91, 3.88, 2.28], [4.29, 9.44, 11.13], [9.7, 0.94, 4.17], [7.56, 2.49, 10.16], [2.2, 2.02, 5.67], [5.01, 9.14, 4.98], [6.85, 9.71, 7.0], [10.5, 9.46, 3.71], [8.81, 9.02, 8.64], [6.78, 5.07, 0.32], [1.52, 0.56, 0.05], [10.62, 10.79, 1.44], [1.21, 1.86, 8.91], [1.84, 5.38, 1.47], [4.1, 3.12, 4.2], [0.43, 8.92, 8.06], [6.7, 6.3, 2.53], [4.2, 5.77, 3.22], [9.08, 11.13, 6.94], [3.53, 7.33, 1.4], [3.53, 0.79, 7.54], [10.35, 8.34, 11.04], [2.27, 5.34, 4.63], [1.88, 9.42, 1.22], [5.88, 1.37, 3.14], [6.36, 0.59, 8.49], [7.99, 8.63, 1.22], [8.69, 2.41, 7.76], [9.39, 7.29, 4.41], [7.67, 10.32, 3.88], [1.48, 0.48, 2.72], [10.65, 2.23, 10.91], [6.19, 3.12, 7.91], [1.2, 3.07, 3.61], [2.2, 7.13, 7.69], [4.52, 9.21, 7.68], [2.34, 7.95, 10.21], [3.63, 2.05, 2.15], [7.62, 2.35, 5.21], [9.26, 6.26, 1.45]], "Si": [[10.82, 7.97, 4.22], [2.55, 4.62, 0.18], [4.82, 3.9, 8.25], [3.0, 8.58, 0.39], [4.98, 2.69, 2.84], [7.51, 3.94, 5.01], [1.89, 6.72, 9.26], [7.62, 3.17, 8.68], [1.43, 8.34, 6.87], [1.05, 1.96, 10.54], [3.37, 9.39, 4.74], [1.09, 10.84, 1.35], [9.04, 7.61, 0.54]], "Ta": [[2.48, 2.4, 7.63], [8.01, 10.68, 8.57], [8.88, 1.71, 0.14], [6.15, 9.16, 0.49], [9.16, 1.6, 6.05], [9.32, 10.8, 2.96], [5.13, 10.97, 7.32], [2.3, 6.52, 2.95], [4.26, 5.07, 5.15], [6.81, 6.06, 9.74], [5.86, 10.79, 3.89], [10.29, 7.95, 9.12], [5.2, 5.88, 1.5], [9.06, 6.29, 6.0], [2.51, 1.71, 3.72], [5.89, 8.06, 6.78], [8.01, 4.9, 1.93], [0.82, 3.91, 5.36]]}}, "density": {"method": "The volume that VASP's r²SCAN+rVV10 gave after the learned potential's quench.", "known_error": "It was 4% from the measured density (root mean square) in 45 oxide glasses and dense films.", "g_per_cm3": 5.7}, "thermal_conductivity": {"method": "Calculated by the harmonic theory of Allen and Feldman, in r²SCAN+rVV10 without spin, by our plane-wave PAW DFT code. That relaxed the cell's atoms again at its volume, to 0.003 eV/Å, and found its force constants by perturbation theory, at 500 eV and Γ. They were interpolated to 4×4×4 wavevectors, with the long-ranged forces of the Born charges. A mode's diffusivity sums its couplings to the others by the heat flux, and we gave that sum's delta function a Gaussian's standard deviation of 1.2 meV, which is four spacings of the lower half of the modes. The modes have Bose–Einstein statistics, and the structure is frozen at every temperature. Anharmonicity, the long free paths of sound waves, any electrons' heat and a film's interfaces are left out.", "known_error": "It usually reads low, and it failed its check on films. For about 55 bulk oxide glasses at room temperature, it gave a median 0.8 of the measured value, and 0.65 to 1.1 for eight in ten. About a quarter of those were measured as diffusivities, which we multiplied by our own heat capacities. For 19 oxide and nitride films the median was 0.8 too, but that range was 0.5 to 1.6, and it predicted the changes between one laboratory's films no better than assuming none. In–Zn and In–Ga–Zn oxides read 0.45 to 0.75, and no oxide of Hf or Zr could be checked. Other temperatures are nearly unchecked, and the cold values can be much lower still, as Si₃N₄'s was at 100 K.", "at_300_k_w_per_m_k": 0.661, "along_x_y_and_z_at_300_k_w_per_m_k": [0.627, 0.653, 0.703], "by_temperature_w_per_m_k": {"100 K": 0.342, "150 K": 0.461, "200 K": 0.545, "250 K": 0.61, "300 K": 0.661, "400 K": 0.732, "500 K": 0.778, "600 K": 0.808}}, "dielectric_response": {"method": "Perturbation theory in r²SCAN+rVV10 by our DFT code, on a shifted 2×2×2 mesh, with the ions' part from the harmonic modes at Γ. One soft mode can dominate that part in a cell.", "known_error": "These weren't themselves checked against measurements. In 356 oxide cells both constants were a median 2% above those of a method in VASP, whose static constant erred by about 25% against measured oxides. That one was 1.6 to 1.8 times too high for five of nine films with much La or Zr, and only 0.4 to 0.6 of the four highest measured constants, those of Nb₂O₅, SrTa₂O₆, LaLuO₃ and a bismuth borate.", "electronic_dielectric_constant": 3.51, "static_dielectric_constant": 13.2, "mean_born_charges_e": {"O": -2.19, "Si": 3.76, "Ta": 5.92}}, "run_times": ["r²SCAN+rVV10 relaxation, perturbation theory with a field and Allen–Feldman sums in our DFT code (102 atoms): 534 s on 16 vCPUs (AMD EPYC)."]}